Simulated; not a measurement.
{"formula": "Sc6CoSn2", "space_group": "P-62m", "property": "Mössbauer parameters", "of": {"nucleus": "119Sn"}, "method": {"name": "r²SCAN", "program": "dft", "known_error": "In our tests its isomer shifts missed 27 measured ones by 0.12 mm/s on average, and its splittings were typically a quarter off, and too large for tin(II)."}, "notes": ["The parameters are for atoms at rest. Velocities are for the γ ray of 23.87 keV. The splitting has the sign of eQVzz, for the excited level's tabulated quadrupole moment Q of −132 mb (Stone, IAEA, INDC(NDS)-0833, 2021).", "The hyperfine field rests on the calculated magnetic order, leaves out its orbital and dipolar parts, and isn't given as a value. At Sb in Pd₂MnSb it was 15% too large (Phys. Rev. C 13, OSTI 7362589).", "The isomer shift is against CaSnO₃ or SnO₂, from the density at the nucleus by a straight line that is fitted to the measured shifts of 27 sites. How well it ranks similar crystals hasn't been tested.", "Spin–orbit coupling is left out, which can move the gradients at and beside Sn. In our tests it moved some heavy elements' by next to nothing, and Bi's in Bi₂Se₃ by over half.", "The gradients are those of the magnetic state, whose order, uneven filling of the orbitals or slight distortion can give a site a gradient or an asymmetry that the structure's symmetry forbids.", "The remaining notes are on the crystal's structure and ground state.", "r²SCAN puts the magnetic metals Cr, Fe and Co too low in energy beside many of their compounds, so one that has been made can seem unstable, most of all where that element is among its competing phases.", "r²SCAN can give a metal moments that are too large, or that the real one lacks, and can choose the wrong order."], "structure": {"cell": {"a": 7.951, "c": 3.608}, "sites": [["Sc", "3f", 0.3901, 0, 0], ["Sc", "3g", 0.764, 0, 0.5], ["Co", "1a", 0, 0, 0], ["Sn", "2d", "1/3", "2/3", 0.5]], "relaxed_in": "r²SCAN", "starting_structure": "a calculated one from the Alexandria database"}, "values": {"sites": {"Sn": {"isomer_shift_mm_per_s": 1.82, "quadrupole_splitting_mm_per_s": -1.41, "Vzz_1e21_V_per_m2": 17.0, "asymmetry": 0, "Vzz_axis": "along c", "contact_hyperfine_field_T": null}}}, "ground_state": {"method": "r²SCAN", "program": "dft", "energy_above_hull_meV_per_atom": 27, "magnetic_order": "ferromagnetic"}, "notes_on_the_results": {"notes": ["At Sn the calculation gives a contact hyperfine field of −6.5 T, counted as positive along the crystal's net spin moment.", "By Löwdin's projections, Sn's valence shell holds 1.45 s and 3.49 p electrons, of which the p orbital along the axis of Vzz holds 1.01 electrons, and the two across it 1.24 each on average. These counts move charge from anions to cations, so they compare only between sites with like neighbours, and to about 0.03 electron. In our tests such counts followed large changes of a gradient, but not always those of about 10%. In a few test crystals an s electron was worth about +3.6 mm/s of shift, and a p electron −0.4."]}, "run_times": {"this_property": ["r²SCAN single point with electric field gradients, 2 runs (9 atoms, spin-polarised): 78 s (1,152 k-points) and 1.7 min (2,783 k-points) on 16 vCPUs (AMD EPYC).", "r²SCAN single point (9 atoms, 672 k-points, spin-polarised): 52 s on 16 vCPUs (AMD EPYC).", "Together these used 62 vCPU-minutes."]}}